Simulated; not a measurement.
{"formula": "Sc3Zr2", "space_group": "C2/c", "property": "relaxed structure and formation energy", "method": {"name": "r²SCAN", "program": "dft", "known_error": "On alloys and other crystals with few anions or none in our tests, it missed measured formation enthalpies by 0.05 eV per atom and volumes by 1.5% on average. Its competing phases and elements may have used any of our builds. Put on one zero, their energies agreed within 0.13 meV per atom in nine of ten, but about one magnetic run in fifty ended in another state."}, "notes": ["A learned potential took the relaxation's first steps, and DFT finished it. No distortion of lower symmetry was looked for, except any that an order of spins or orbitals brings, so the crystal may be unstable against one.", "The hull is built from a list of measured and predicted phases of these elements, in the same method. Most of those were relaxed by a learned potential and then loosely by DFT, which in a few left the potential's cell as it was.", "In our tests the cohesive energies of 22 transition metals missed by 0.4 eV per atom on average, and a compound carries its elements' errors in proportion.", "The states at the Fermi level are averaged over about 0.1 eV.", "A label such as Sc1 counts that element's sites, in the structure's order.", "The formation energy is relative to hcp Sc (ferromagnetic in r²SCAN, unlike the real metal; the moments lower that metal by about 40 meV per Sc atom) and ω-Zr (lower in r²SCAN than its usual form)."], "caution": "Some of these results are doubtful; see the notes after them.", "values": {"formation_energy_eV_per_atom": 0.01, "energy_above_hull_meV_per_atom": 19, "cohesive_energy_eV_per_atom": 4.68, "band_gap_eV": 0.0, "states_at_fermi_level_per_eV_per_atom": 1.4, "unenhanced_sommerfeld_coefficient_mJ_per_K2_per_mol_of_atoms": 3.31, "density_g_per_cm3": 4.39, "volume_Å3_per_atom": 24.01, "magnetic_order": "none", "dimensions_of_bonding": 3, "is_polar": false, "nearest_neighbours_Å": {"Sc–Zr": 3.15, "Sc–Sc": 3.16}, "neighbours": {"Sc1": "6 Sc (2 at 3.16, 2 at 3.20 and 2 at 3.28 Å) and 6 Zr (2 at 3.20, 2 at 3.26 and 2 at 3.32 Å) [anticuboctahedron]", "Sc2": "6 Zr at 3.15 to 3.32 Å and 6 Sc at 3.16 to 3.30 Å [anticuboctahedron]", "Zr": "9 Sc at 3.15 to 3.32 Å and 3 Zr (1 at 3.19, 1 at 3.20 and 1 at 3.25 Å) [anticuboctahedron]"}, "lowest_mixture_of_other_formulas": [{"formula": "Sc", "share_of_atoms": 0.55}, {"formula": "ScZr8", "space_group": "P6/mmm", "share_of_atoms": 0.45, "formation_energy_eV_per_atom": -0.02, "structure_is_by_analogy": true}], "energy_above_that_mixture_meV_per_atom": 19}, "structure": {"cell": {"a": 10.728, "b": 5.723, "c": 8.343, "beta": 110.36}, "sites": [["Sc", "4e", 0, 0.1634, 0.25], ["Sc", "8f", 0.1983, 0.1655, 0.6507], ["Zr", "8f", 0.0987, 0.3314, 0.9484]], "relaxed_in": "r²SCAN", "before_relaxation": {"source": "a guess, made by putting other elements into another crystal's structure, and relaxing or resizing it with learned potentials", "space_group": "C2/c", "cell": {"a": 10.739, "b": 5.742, "c": 8.39, "beta": 110.16}, "sites": [["Sc", "4e", 0, 0.1672, 0.25], ["Sc", "8f", 0.1961, 0.1671, 0.6506], ["Zr", "8f", 0.1, 0.3339, 0.9498]]}}, "notes_on_the_results": {"notes": ["Learned potentials relaxed some other structures of this formula and put them higher, and DFT didn't calculate them, so one may still be lower. The nearest is in space group C2/m, and is estimated to lie about 25 meV per atom higher.", "The relaxed crystal is itself among the listed phases, one built by analogy with a form of Sc₃Hf₂.", "No lower state came from starting with parallel or opposed spins. The first, coarse run had moments, which died in the relaxation."]}, "run_times": {"relaxation_and_ground_state": ["The learned potential PET-MAD, first guess at the structure, which DFT may not use (10 atoms): 12 s on 4 vCPUs (Intel Xeon).", "r²SCAN single point, 2 runs (10 atoms): 13 s (192 k-points, light settings) and 20 s (48 k-points, spin-polarised) on 4 vCPUs (AMD EPYC).", "r²SCAN single point, 17 runs: from 12 s (10 atoms, 400 k-points) to 41 s (10 atoms, 192 k-points, spin-polarised, light settings) on 16 vCPUs (AMD EPYC), summing to 7.2 min.", "r²SCAN relaxation, 2 runs (10 atoms, 192 k-points, spin-polarised): 53 s (7 steps) and 63 s (6 steps) on 16 vCPUs (AMD EPYC).", "r²SCAN single point with band energies (10 atoms, 192 k-points, bands at 264 k-points): 17 s on 16 vCPUs (AMD EPYC).", "Together these used 2.6 vCPU-hours."]}}